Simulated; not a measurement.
{"formula": "CsMnTiS3", "space_group": "P-1", "property": "orbital make-up of the electronic states", "method": {"name": "r²SCAN, with Löwdin's projections of the states", "program": "our DFT code", "known_error": "In our tests on 61 crystals, our DFT code and VASP agreed within 0.05 eV on a centre and 1 point on a share nine times in ten, but another choice of orbitals often changes a share by 10 to 60% of itself, and typically moves a centre by 0.1 eV, or by 0.3 for an early metal's d and 0.7 for a metal's p."}, "notes": ["Our DFT code projects the states on free atoms' orbitals, made orthogonal by Löwdin's method, and our own script averages over energy, so counts and shares are approximate.", "A shell's centre is the mean energy of the middle 80% of its filled states, over all its element's atoms, and its marks are the means around their 10% and 90% points. Its count includes its share of the bonds, so a formally empty shell has one too.", "Energies are from the valence-band top, and states are counted down to −12 eV, or −17 for Cs 5p, Ti 3d and S 3p. A shell may have gaps between its marks, so its centre is a mean and needn't be a level. Weight in a distant band can pull a mark far out, and the centre too.", "The shares of the highest filled and the lowest empty state are means over any states that are degenerate with them. Those within 0.3 eV can differ, since a flatter band nearby can outweigh that state.", "The rest of the states lies in shells that aren't named, such as most elements' outer s, or in no orbital, as between the atoms. Most metals' empty p shells aren't projected on, so their neighbours' counts and shares take in part of that weight.", "The empty d shell of Cs isn't projected on, so the other atoms' shares take in part of that weight.", "These states are calculated without spin–orbit coupling, which would split Cs 5p.", "The remaining notes are on the crystal's structure and ground state.", "r²SCAN can choose the wrong magnetic order, or give one to a crystal that really has none."], "caution": "The crystal's structure or ground state is in some doubt; see the notes after the results.", "values": {"filled_shells": {"Cs 5p": {"electrons_per_atom": 6.0, "centre_eV": -9.22, "lower_mark_eV": -9.8, "upper_mark_eV": -8.7}, "Mn 3d": {"electrons_per_atom": 5.4, "centre_eV": -2.96, "lower_mark_eV": -4.8, "upper_mark_eV": -1.0}, "Ti 3d": {"electrons_per_atom": 2.6, "centre_eV": -2.55, "lower_mark_eV": null, "upper_mark_eV": -0.1}, "S 3p": {"electrons_per_atom": 4.9, "centre_eV": -3.53, "lower_mark_eV": -5.1, "upper_mark_eV": -1.6}}, "shares_within_0.3_eV_of_the_valence_band_top_percent": {"Ti 3d": 69, "S 3p": 14, "Mn 3d": 13, "the rest": 3}, "shares_within_0.3_eV_of_the_conduction_band_bottom_percent": {"Ti 3d": 73, "Mn 3d": 11, "S 3p": 11, "the rest": 6}, "shares_of_the_highest_filled_state_percent": {"Ti 3d": 67, "S 3p": 16, "Mn 3d": 13, "the rest": 3}, "shares_of_the_lowest_empty_state_percent": {"Ti 3d": 80, "S 3p": 6, "Mn 3d": 5, "the rest": 8}}, "structure": {"cell": {"a": 7.491, "b": 8.011, "c": 10.583, "alpha": 85.6, "beta": 69.33, "gamma": 76.79}, "sites": [["Cs", "2i", 0.2456, 0.517, 0.2494], ["Cs", "2i", 0.2537, 0.4831, 0.749], ["Mn", "2i", 0.1117, 0.0666, 0.2548], ["Mn", "2i", 0.3888, 0.9283, 0.7602], ["Ti", "1a", 0, 0, 0], ["Ti", "1d", 0.5, 0, 0], ["Ti", "2i", 0.2539, 0.0027, 0.4892], ["S", "2i", 0.037, 0.7874, 0.5421], ["S", "2i", 0.0988, 0.1047, 0.7499], ["S", "2i", 0.1749, 0.2091, 0.0481], ["S", "2i", 0.3241, 0.7815, 0.9598], ["S", "2i", 0.4062, 0.8888, 0.2487], ["S", "2i", 0.4673, 0.2093, 0.4503]], "relaxed_in": "r²SCAN", "starting_structure": "a calculated one from the Alexandria database"}, "ground_state": {"method": "r²SCAN", "program": "our DFT code", "energy_above_hull_meV_per_atom": 61, "magnetic_order": "ferrimagnetic", "kind_of_order_is_decided_in_this_method": false}, "notes_on_the_results": {"notes": ["Part of Ti 3d lies far down, among the s bands, which pull its lower mark down to −6.8 eV, so that isn't given as a value.", "The highest energy at which Cs 5p holds most of the states is −8.51 eV, and the next band begins 2.65 eV above that.", "The remaining notes are on the crystal's structure and ground state.", "The crystal's relaxation began in space group Cmcm with 12 atoms in the primitive cell, and didn't keep that symmetry.", "The magnetic order is undecided, since the runs disagree on how the lowest states rank.", "Against the structure on which the magnetic orders were first compared, the lowest one's relaxation strains the crystal by up to 1.0% and shifts atoms by up to 0.11 Å.", "Without a U, the gap in r²SCAN of a compound with moments on an open d shell can be several times too narrow."]}, "run_times": {"this_property": ["Our DFT code, r²SCAN single point with density of states (24 atoms, 60 k-points, 336-point k-mesh for the density of states, spin-polarised): 6.0 min on 16 vCPUs (Intel Xeon)."]}}